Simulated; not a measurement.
{"material": "amorphous SiO₂/largely crystalline HfO₂ with an oxide layer of Sr, at 10.9×10¹⁴ cations/cm²", "family": "thinner and thicker dipole layers between amorphous silica and largely crystalline hafnia", "design": {"dopant": "Sr", "codopant": null, "share": 50, "cations": 12}, "added_cations_1e14_per_cm2": {"Sr": 10.88}, "method": "Learned potentials made this structure. NEP89 quenched the two films, and PET-MAD relaxed them, and then, with every mass set to 25 u, melted the middle of the stack at 5000 K, held it at 3200 K for 4.5 ps, cooled it to 1400 K in 9 ps and then to 100 K, and relaxed it. r²SCAN at 500 eV (PAW, Γ point, dipole correction) then relaxed it for up to 12 steps, towards 0.12 eV/Å. Atoms tagged 0 stayed where the potentials put them, and those tagged 2 moved as one body. The undoped stacks' and crystalline oxides' values were calculated beforehand in the DFT code, with the same PAW files. A threshold shift is the vacuum step of a blank, which is the same stack with a layer of HfO₂, less this stack's. The blank's layer has as many cations as this one. What HSE06 adds to the blank is taken from a blank with eight. No cell was tested for whether bonds still join the silica to the hafnia.", "check_against_measurements": "At this dose the method failed its check. With La, Al and Y, mean shifts from the blank were 0.37 V off, where predicting no shift gives 0.29, though the three came out in the measured order. From the stack with no layer, which wasn't the check's zero, they were 0.20 V off. The measured values were interpolated or scaled from other doses, and the other elements and quantities are unchecked at this one. Measured with Sr alone, in other stacks: the most negative of five caps of unknown dose (Kirsch et al., Applied Physics Letters, 2008), whose shifts were 0.25 to 0.6 V in size (Sivasubramani et al., VLSI Symposium 2007).", "limits": "There is no silicon channel, gate metal or fixed charge, and the layer was put at the interface by hand. The potentials have no explicit long-range electrostatics. PET-MAD's energies favour large dipoles more than r²SCAN's do, so it probably exaggerates differences between layers. The slab's free faces can set its gap. The melt's height is fixed by an assumed volume for each oxide, which the added thickness mostly repeats.", "note": "This is one small glass. Its step scatters from glass to glass by 0.6 to 1.2 V, depending on the layer, so only the mean of many is a prediction. A state's shares are as the DFT code divides it among the atoms, and another division would give other shares.", "zero_of_the_shifts": "The blank only adds HfO₂ to HfO₂, which should shift nothing, yet its vacuum step lies 0.41 ± 0.05 V from that of the stack with no layer, for an unknown cause. So the zero of these shifts is unsure by about that much, and those from the blank were mostly more negative than the measured ones.", "threshold_shift_of_all_cells_V": {"mean": -1.608, "standard_error": 0.092, "cells": 128, "mean_from_the_stack_with_no_layer": -1.198}, "r2SCAN": {"vacuum_step_hafnia_less_silica_eV": 0.636, "slab_gap_eV": 3.302, "highest_filled_state_shares": {"O": 0.94, "Si": 0.0, "Hf": 0.05, "Sr": 0.01}, "lowest_empty_state_shares": {"O": 0.66, "Si": 0.14, "Hf": 0.0, "Sr": 0.2}, "threshold_shift_V": -2.613, "largest_force_left_eV_per_angstrom": 0.091, "dopants": {"Sr": {"effective_coordination_number": 5.8, "oxygen_bond_angstrom": 2.554, "share_of_its_oxygens_on_Si": 0.64, "share_of_its_oxygens_on_Hf": 0.43}}, "Si_O_Si_bridges": 39, "oxygens_on_one_Si": 18, "O_O_bonds": 0}, "structure_from_the_learned_potentials": {"cell_angstrom": [10.5, 10.5, 31.0], "elements": "O O Si O Si O O O O O Si Si O O O O O O O Si O O Si O O O O O Si O O O O Si O Si O Si O O Si O O O Si O O O Si O Si Si Si Si Si O O O O O O O O O Si Si Si Si O Si O Si Hf O O O Hf Hf O O O O O O Hf Hf O O O O O O O O O O O O O O O Hf Hf O O Hf Hf O O Hf Hf O O O Hf O O Hf Hf Hf O Hf O O O O O Hf O O Hf Hf O Hf O O O O Hf Hf O O Hf Hf O O Sr O O Sr Sr Sr O Sr O Sr Sr Sr O Sr O O Sr O Sr O Sr O", "tags": "000100110111100000111011001101010000010101100100101111111100111110000000112212212121222121111221222222112111122221221122112121122211211112121112111111111111111111111111", "positions_angstrom": [[3.497, 2.172, 6.535], [4.709, 10.22, 8.862], [0.591, 2.062, 8.897], [7.603, 2.671, 9.544], [2.102, 1.363, 6.545], [1.678, 7.81, 5.437], [0.905, 2.094, 10.419], [1.894, 1.522, 12.952], [9.574, 1.588, 8.553], [8.481, 0.438, 10.81], [6.977, 4.052, 10.017], [4.161, 2.515, 15.259], [5.613, 3.87, 10.867], [1.025, 2.388, 5.88], [9.637, 4.157, 6.628], [4.038, 8.484, 6.089], [7.383, 0.137, 8.504], [5.687, 0.768, 6.695], [4.866, 8.031, 11.114], [4.51, 4.717, 11.676], [4.38, 2.236, 13.555], [10.448, 8.305, 9.17], [4.758, 1.055, 9.886], [10.128, 6.112, 10.62], [1.365, 6.654, 7.818], [8.922, 6.267, 8.248], [8.035, 7.704, 10.365], [2.366, 7.899, 10.104], [2.509, 8.99, 6.195], [7.562, 1.518, 13.016], [2.26, 10.498, 5.67], [3.525, 1.358, 10.901], [4.19, 7.248, 8.466], [8.236, 1.189, 9.372], [9.948, 6.637, 5.902], [6.011, 10.142, 7.836], [7.526, 5.428, 6.208], [3.913, 7.285, 10.065], [5.747, 3.474, 6.61], [10.333, 0.5, 17.176], [4.978, 2.168, 7.149], [10.444, 4.04, 12.22], [7.969, 4.791, 11.105], [4.911, 2.234, 8.792], [9.001, 5.64, 6.756], [5.103, 5.427, 12.937], [5.216, 6.1, 6.57], [1.629, 1.094, 8.093], [9.14, 6.02, 14.893], [0.963, 3.523, 8.257], [4.898, 8.979, 12.536], [9.264, 7.156, 9.594], [8.862, 1.008, 16.805], [3.253, 2.12, 12.393], [9.43, 5.17, 11.828], [3.765, 5.743, 10.576], [3.215, 3.726, 11.93], [9.057, 6.036, 13.149], [6.573, 4.87, 8.662], [2.074, 9.091, 7.748], [6.02, 1.03, 10.832], [3.545, 9.799, 12.567], [7.65, 5.447, 15.293], [7.845, 10.247, 16.419], [7.179, 0.535, 11.88], [6.244, 4.941, 7.056], [4.938, 7.596, 7.098], [1.471, 7.997, 8.743], [6.199, 8.6, 7.37], [1.042, 6.544, 6.218], [1.518, 5.007, 5.935], [0.704, 3.779, 6.654], [9.736, 9.286, 21.364], [4.806, 1.802, 18.12], [6.354, 6.563, 23.748], [9.854, 4.04, 23.558], [6.528, 4.061, 21.43], [8.104, 5.448, 24.04], [8.1, 9.327, 25.494], [9.486, 10.454, 19.82], [6.354, 4.038, 23.556], [8.171, 5.307, 21.896], [2.854, 6.562, 23.749], [7.79, 8.025, 21.204], [4.603, 5.448, 24.04], [1.102, 0.2, 24.026], [8.107, 6.888, 25.56], [8.176, 2.734, 21.742], [9.853, 1.319, 23.74], [1.069, 10.237, 21.762], [8.27, 6.924, 18.103], [9.935, 5.218, 19.778], [3.16, 10.032, 19.51], [4.601, 9.328, 25.498], [4.604, 6.887, 25.563], [2.61, 5.058, 19.754], [6.351, 9.291, 23.544], [4.602, 4.074, 25.509], [9.854, 6.565, 23.738], [4.602, 1.632, 25.554], [9.854, 9.294, 23.542], [6.354, 8.037, 25.13], [2.676, 3.946, 21.432], [4.599, 0.12, 21.882], [2.854, 9.288, 23.544], [8.293, 6.485, 20.0], [9.89, 3.795, 21.361], [7.808, 1.628, 18.018], [3.239, 2.481, 20.212], [1.103, 5.448, 24.039], [9.854, 8.036, 25.125], [1.104, 4.074, 25.511], [1.103, 1.631, 25.557], [9.535, 2.68, 19.621], [2.854, 8.037, 25.131], [2.853, 1.315, 23.738], [1.826, 7.636, 21.472], [6.088, 0.549, 17.288], [9.854, 2.781, 25.138], [6.353, 2.781, 25.136], [2.688, 2.056, 15.628], [3.499, 8.189, 17.816], [8.102, 4.074, 25.512], [1.769, 7.509, 18.558], [2.852, 4.038, 23.555], [4.626, 4.735, 21.843], [1.028, 2.71, 21.49], [4.602, 0.199, 24.024], [1.099, 6.887, 25.56], [6.353, 1.315, 23.742], [8.051, 1.392, 20.18], [4.558, 1.098, 19.961], [8.103, 1.632, 25.558], [2.938, 9.174, 21.398], [6.344, 10.372, 19.628], [4.669, 8.136, 20.978], [8.028, 0.019, 21.897], [1.102, 9.327, 25.496], [1.155, 6.423, 20.117], [8.103, 0.202, 24.025], [6.104, 2.379, 20.42], [6.82, 5.019, 19.643], [6.24, 9.222, 21.38], [2.853, 2.781, 25.134], [5.385, 1.438, 15.61], [9.214, 7.558, 15.321], [6.929, 3.233, 14.416], [2.59, 8.331, 16.119], [8.892, 2.298, 15.803], [1.5, 4.504, 10.446], [10.252, 8.472, 17.366], [1.443, 10.424, 11.276], [4.627, 3.987, 15.675], [4.599, 4.396, 18.426], [4.572, 6.635, 17.313], [6.9, 7.726, 16.363], [3.821, 6.245, 15.021], [0.449, 2.833, 14.532], [5.079, 8.092, 13.869], [8.849, 4.231, 17.63], [10.276, 5.009, 15.43], [10.026, 7.755, 20.12], [1.036, 1.237, 19.464], [1.03, 5.21, 21.921], [3.398, 10.204, 15.017], [6.437, 9.624, 12.371], [7.019, 7.076, 12.427], [5.016, 9.425, 17.055]]}, "structure_after_r2SCAN": {"cell_angstrom": [10.5, 10.5, 31.0], "elements": "O O Si O Si O O O O O Si Si O O O O O O O Si O O Si O O O O O Si O O O O Si O Si O Si O O Si O O O Si O O O Si O Si Si Si Si Si O O O O O O O O O Si Si Si Si O Si O Si Hf O O O Hf Hf O O O O O O Hf Hf O O O O O O O O O O O O O O O Hf Hf O O Hf Hf O O Hf Hf O O O Hf O O Hf Hf Hf O Hf O O O O O Hf O O Hf Hf O Hf O O O O Hf Hf O O Hf Hf O O Sr O O Sr Sr Sr O Sr O Sr Sr Sr O Sr O O Sr O Sr O Sr O", "tags": "000100110111100000111011001101010000010101100100101111111100111110000000112212212121222121111221222222112111122221221122112121122211211112121112111111111111111111111111", "positions_angstrom": [[3.497, 2.172, 6.535], [4.709, 10.22, 8.862], [0.591, 2.062, 8.897], [7.61, 2.676, 9.546], [2.102, 1.363, 6.545], [1.678, 7.81, 5.437], [0.899, 2.091, 10.416], [1.87, 1.549, 12.939], [9.574, 1.588, 8.553], [8.477, 0.431, 10.796], [6.972, 4.052, 10.024], [4.159, 2.583, 15.22], [5.601, 3.856, 10.856], [1.025, 2.388, 5.88], [9.637, 4.157, 6.628], [4.038, 8.484, 6.089], [7.383, 0.137, 8.504], [5.687, 0.768, 6.695], [4.891, 8.017, 11.08], [4.49, 4.717, 11.646], [4.363, 2.278, 13.495], [10.448, 8.305, 9.17], [4.735, 1.055, 9.889], [10.147, 6.086, 10.543], [1.365, 6.654, 7.818], [8.922, 6.267, 8.248], [8.055, 7.709, 10.382], [2.365, 7.894, 10.101], [2.509, 8.99, 6.195], [7.557, 1.544, 12.971], [2.26, 10.498, 5.67], [3.494, 1.395, 10.871], [4.19, 7.248, 8.466], [8.236, 1.189, 9.372], [9.948, 6.637, 5.902], [6.011, 10.142, 7.836], [7.526, 5.428, 6.208], [3.91, 7.283, 10.06], [5.747, 3.474, 6.61], [10.276, 0.789, 16.954], [4.978, 2.168, 7.149], [10.431, 4.046, 12.185], [7.961, 4.805, 11.106], [4.911, 2.234, 8.792], [9.001, 5.64, 6.756], [5.075, 5.449, 12.892], [5.216, 6.1, 6.57], [1.629, 1.094, 8.093], [9.105, 6.163, 14.757], [0.963, 3.523, 8.257], [4.916, 8.991, 12.481], [9.268, 7.161, 9.588], [8.753, 1.188, 16.652], [3.221, 2.146, 12.364], [9.448, 5.199, 11.782], [3.76, 5.733, 10.531], [3.179, 3.75, 11.897], [9.206, 6.198, 13.02], [6.573, 4.87, 8.662], [2.074, 9.091, 7.748], [6.006, 1.021, 10.817], [3.568, 9.819, 12.466], [7.534, 5.688, 14.914], [7.817, 10.343, 16.36], [7.174, 0.536, 11.862], [6.244, 4.941, 7.056], [4.938, 7.596, 7.098], [1.471, 7.997, 8.743], [6.199, 8.6, 7.37], [1.042, 6.544, 6.218], [1.518, 5.007, 5.935], [0.704, 3.779, 6.654], [9.624, 9.454, 21.157], [4.721, 1.918, 17.946], [6.237, 6.758, 23.54], [9.737, 4.235, 23.351], [6.42, 4.211, 21.241], [7.986, 5.642, 23.833], [7.982, 9.522, 25.286], [9.361, 10.59, 19.586], [6.236, 4.233, 23.349], [8.05, 5.488, 21.684], [2.736, 6.757, 23.542], [7.667, 8.195, 21.0], [4.486, 5.643, 23.832], [0.985, 0.395, 23.818], [7.989, 7.083, 25.353], [8.068, 2.901, 21.569], [9.735, 1.514, 23.532], [0.952, 10.418, 21.528], [8.125, 7.054, 17.908], [9.814, 5.38, 19.57], [3.057, 10.174, 19.307], [4.484, 9.522, 25.29], [4.486, 7.082, 25.356], [2.466, 5.214, 19.527], [6.233, 9.486, 23.337], [4.484, 4.269, 25.302], [9.736, 6.76, 23.531], [4.484, 1.827, 25.347], [9.736, 9.488, 23.335], [6.237, 8.232, 24.923], [2.557, 4.136, 21.232], [4.487, 0.29, 21.678], [2.736, 9.483, 23.336], [8.175, 6.64, 19.821], [9.784, 3.974, 21.187], [7.717, 1.816, 17.858], [3.127, 2.66, 20.014], [0.985, 5.643, 23.831], [9.736, 8.23, 24.918], [0.987, 4.269, 25.303], [0.985, 1.826, 25.349], [9.434, 2.833, 19.459], [2.736, 8.232, 24.924], [2.735, 1.509, 23.531], [1.698, 7.807, 21.241], [6.03, 0.619, 17.238], [9.736, 2.976, 24.931], [6.235, 2.975, 24.929], [2.673, 2.149, 15.567], [3.392, 8.312, 17.655], [7.984, 4.268, 25.305], [1.614, 7.695, 18.335], [2.734, 4.233, 23.348], [4.515, 4.886, 21.593], [0.919, 2.888, 21.313], [4.484, 0.393, 23.817], [0.981, 7.081, 25.353], [6.235, 1.51, 23.535], [7.94, 1.561, 20.018], [4.421, 1.264, 19.796], [7.985, 1.826, 25.351], [2.815, 9.33, 21.212], [6.23, 10.522, 19.418], [4.56, 8.295, 20.812], [7.925, 0.193, 21.682], [0.984, 9.521, 25.289], [1.028, 6.586, 19.892], [7.985, 0.396, 23.818], [5.987, 2.514, 20.258], [6.756, 5.116, 19.427], [6.122, 9.382, 21.204], [2.736, 2.975, 24.927], [5.382, 1.51, 15.514], [9.204, 7.699, 15.188], [6.854, 3.35, 14.253], [2.582, 8.392, 15.908], [8.71, 2.452, 15.623], [1.494, 4.508, 10.418], [10.028, 8.716, 17.324], [1.344, 10.414, 11.373], [4.611, 4.072, 15.582], [4.505, 4.51, 18.302], [4.464, 6.742, 17.204], [6.787, 7.854, 16.17], [3.744, 6.327, 14.944], [0.398, 2.84, 14.59], [5.084, 8.122, 13.822], [8.696, 4.349, 17.536], [10.128, 5.08, 15.365], [9.891, 7.917, 19.912], [0.932, 1.414, 19.315], [0.913, 5.397, 21.704], [3.417, 10.297, 14.912], [6.462, 9.615, 12.333], [7.016, 7.045, 12.492], [4.932, 9.52, 16.897]]}, "run_times": ["melt and quench of 2 cells with the learned potential PET-MAD, 64 runs (168 atoms): 3,206 to 5,577 s each on 4 vCPUs (AMD EPYC, Intel Xeon).", "r²SCAN relaxation, 128 runs (168 atoms): 98 to 1,326 s each on 16 vCPUs (AMD EPYC, Intel Xeon).", "HSE06 single point, 4 runs (168 atoms): 426 to 1,154 s each on 16 vCPUs (AMD EPYC, Intel Xeon)."]}